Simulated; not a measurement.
{"property": "energy of a planar fault", "host": "Hf", "host_structure": "hcp", "fault": "I2 stacking fault on (0 0 0 1)", "condition": "+3% of normal strain", "series": ["The I2 stacking fault on (0 0 0 1) in hcp Hf, by normal strain"], "definition": "The energy is the excess over the perfect crystal, for each unit of the fault's area. The strain lies along the normal, with the plane's lattice held. Every functional's energy is at r²SCAN's constant normal stress, and counts the work done against that, which is most of the strain's effect, so their agreement on it says little.", "method": "r²SCAN, with plane waves and PAW, in a periodic cell of 10 atoms with no vacuum, and one fault in its 26 Å. The stacking defines the structure, so none was searched for. The atoms and the cell relaxed along the normal, keeping the threefold symmetry. The plane waves faded out smoothly about a cutoff of 330 eV, with Gaussian smearing of 0.2 eV, and energies are taken to zero width. It was relaxed on 19×19×3 (generalised) k-points, and its energy is on 35×35×5 (generalised). The DFT code's search for lower electronic states ran on each final structure, and included magnetic ones. PBEsol, RPBE and LDA repeated it as single points on r²SCAN's structures, at 300, 300 and 300 eV. The structures were scaled by 0.989 for PBEsol, 1.012 for RPBE and 0.977 for LDA, which brings the pure host to that functional's own volume. There is no spin–orbit coupling, and no vibration or temperature. Neighbours are listed out to 3.81 Å, or to 1.22 times the nearest one's distance if that is more.", "known_errors": "Against measured intrinsic faults in eight fcc metals, three of them from compilations, the median error was 7% (11 mJ/m²) in r²SCAN, 9% in PBEsol and 21% in RPBE. Other stackings weren't checked, nor any hcp metal but Co. Cells half as long again moved 14 faults' energies by 1.2 mJ/m² (0.5%) on average, and at most by 9 (2.5%). A metal's expansion is an estimate, corrected by the finer mesh's stress and a guessed stiffness, and can differ by 0.05 Å from its relaxed structure's. The effect of strain or of carriers hasn't been checked against measurements.", "fault_energy_mJ_per_m2": {"r2SCAN": 283, "PBEsol": 281, "RPBE": 235, "LDA": 303}, "agreement": "The methods agree on the sign. They span 68, or 25% of their mean size.", "at_the_fault_r2SCAN": {"energy_for_each_cell_of_the_plane_meV": 156.7, "area_of_that_cell_ang2": 8.86, "on_the_coarser_mesh_mJ_per_m2": 283, "expansion_along_the_normal_ang": 0.11, "layers_by_cubic_or_hexagonal_stacking": "hhhhcchhhh", "nearest_inequivalent_atoms": [{"element": "Hf", "height_ang": -3.94, "stacking": "hexagonal", "neighbours_ang": "9 Hf at 3.200, 3 Hf at 3.206"}, {"element": "Hf", "height_ang": -1.32, "stacking": "cubic", "neighbours_ang": "6 Hf at 3.199, 3 Hf at 3.206, 3 Hf at 3.222"}]}, "perfect_crystal_r2SCAN": {"space_group": "P6_3/mmc (194)", "unstrained_cell_to_which_the_indices_refer": {"a_ang": 3.198, "b_ang": 3.198, "c_ang": 5.047, "alpha": 90.0, "beta": 90.0, "gamma": 120.0}, "bulk_modulus_at_fixed_shape_and_sites_GPa": 110, "stress_xx_yy_zz_GPa_tension_positive": [1.8, 1.8, 5.7], "atoms": [{"element": "Hf", "neighbours_ang": "6 Hf at 3.188, 6 Hf at 3.199"}]}, "structure_r2SCAN": {"space_group": "R-3m (166)", "cell_ang": [[3.199, 0.0, 0.0], [1.599, 2.77, 0.0], [-1.599, -0.923, 26.106]], "atoms_ang": ["Hf 0.000 0.000 -0.059", "Hf 3.199 1.847 2.547", "Hf 0.000 0.000 5.138", "Hf 3.199 1.847 7.755", "Hf 0.000 0.000 10.376", "Hf 1.599 0.923 13.017", "Hf 3.199 1.847 15.638", "Hf 1.599 0.923 18.255", "Hf 3.199 1.847 20.846", "Hf 1.599 0.923 23.452"]}, "run_times": ["r²SCAN relaxation of the perfect crystal, in the DFT code (2 atoms): 20 s on 8 vCPUs (AMD EPYC).", "r²SCAN relaxation of a fault, with single points of it and of the perfect crystal, in the DFT code (10 atoms): 525 s on 16 vCPUs (AMD EPYC 9755).", "PBEsol search for the perfect crystal's volume, in the DFT code (2 atoms): 12 s on 8 vCPUs (Intel Xeon).", "PBEsol single points on r²SCAN's structures, in the DFT code (10 atoms): 136 s on 16 vCPUs (Intel Xeon 6975P-C).", "RPBE search for the perfect crystal's volume, in the DFT code (2 atoms): 15 s on 8 vCPUs (Intel Xeon).", "RPBE single points on r²SCAN's structures, in the DFT code (10 atoms): 151 s on 16 vCPUs (Intel Xeon 6975P-C).", "LDA search for the perfect crystal's volume, in the DFT code (2 atoms): 11 s on 8 vCPUs (Intel Xeon).", "LDA single points on r²SCAN's structures, in the DFT code (10 atoms): 144 s on 16 vCPUs (AMD EPYC 9755)."]}